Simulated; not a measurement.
{"formula": "Y2MnFe", "space_group": "R3m", "property": "magnetic ground state among collinear orders", "method": {"name": "r²SCAN+rVV10", "program": "dft", "known_error": "On metals of V to Ni other than oxides and halides in our tests, it told rightly whether a magnet has a net moment or is an antiferromagnet in 82 of 96, made strong magnets' net moments 14% too large on average, and gave moments to 13 of 22 that have no magnetic order. Its competing phases and elements may have used any of our builds. Put on one zero, their energies agreed within 0.13 meV per atom in nine of ten, but about one magnetic run in fifty ended in another state."}, "notes": ["The moments are spins alone, and a site's is that within a sphere whose radius is about 0.4 of its atom's shortest bond.", "A label such as Y1 counts that element's sites, in the structure's order.", "Moments that are too large can reverse the polarisation's sign, as they do in iron.", "r²SCAN puts the magnetic metals Cr, Fe and Co too low in energy beside many of their compounds, so one that has been made can seem unstable, most of all where that element is among its competing phases.", "In our tests, without rVV10, r²SCAN made most magnetic metals' net moments too large, a few by over half. A weak moment can be several times too large, and even a large one may not be real."], "caution": "Some of these results are doubtful; see the notes after them.", "structure": {"cell": {"a": 3.887, "c": 21.746}, "sites": [["Y", "3a", 0, 0, 0], ["Y", "3a", 0, 0, 0.1892], ["Mn", "3a", 0, 0, 0.4258], ["Fe", "3a", 0, 0, 0.7654]], "relaxed_in": "r²SCAN+rVV10", "starting_structure": "a calculated one from the Alexandria database"}, "values": {"magnetic_order": "ferrimagnetic", "kind_of_order_is_decided_in_this_method": false, "net_moment_μB_per_formula_unit": 0.54, "magnetisation_T": 0.067, "site_moments_μB": {"Y1": -0.11, "Y2": 0.05, "Mn": 2.54, "Fe": -1.99}, "spin_polarisation_at_fermi_level_percent": -25, "list_of_orders": [{"order": "the ground state's order (spins opposed in all of the Fe–Mn pairs at 2.25 Å and all at 7.38 Å)", "energy_meV_per_magnetic_atom": 0}, {"order": "spins opposed in all of the Fe–Mn pairs at 2.25 Å and none at 7.38 Å", "energy_meV_per_magnetic_atom": 1.0}, {"order": "spins opposed in 2/3 of the Fe–Mn pairs at 2.25 Å and half at 7.38 Å", "energy_meV_per_magnetic_atom": 57}, {"order": "spins opposed in 2/3 of the Fe–Mn pairs at 2.25 Å and all at 7.38 Å", "energy_meV_per_magnetic_atom": 57}]}, "ground_state": {"method": "r²SCAN+rVV10", "program": "dft", "energy_above_hull_meV_per_atom": 219}, "notes_on_the_results": {"notes": ["By their coarse meshes of k-points, the list's energies can be several meV off.", "The polarisation is averaged over about 0.1 eV, and is negative since it favours the minority spin.", "The magnetic order is undecided, since the lowest states are too close to rank with confidence. One of them has opposed spins and no net moment, and the values are for another. Spins are opposed in all of the Fe–Mn pairs at 2.25 Å.", "No state is clearly lower than this one, of those found from 16 collinear starts. The list's distances and energies, per Mn or Fe atom, are from rougher runs with fewer k-points, on the structure relaxed from parallel spins. Some spins of a parallel start turned over by themselves, so there is no relaxed parallel state to compare with. The list leaves out further states, from +70 up."]}}